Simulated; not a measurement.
{"formula": "C40H28N2NiO6", "space_group": "P-1", "property": "magnetic ground state among collinear orders", "method": {"name": "r²SCAN+rVV10", "program": "dft", "known_error": "On insulators without a U in our tests, it told rightly whether a magnet has a net moment or is an antiferromagnet in 124 of 135, missed measured ordered moments by 0.4 μB on average, and gave an order to 9 of 22 that really have none. Its competing phases and elements may have used any of our builds. Put on one zero, their energies agreed within 0.13 meV per atom in nine of ten, but about one magnetic run in fifty ended in another state."}, "notes": ["The moments are spins alone, and a site's is that within a sphere whose radius is about 0.4 of its atom's shortest bond.", "A label such as O1 counts that element's sites, in the structure's order.", "Without a U, the gap in r²SCAN+rVV10 of a compound with moments on an open d shell can be several times too narrow."], "caution": "Some of these results are doubtful; see the notes after them.", "values": {"magnetic_order": "ferromagnetic", "kind_of_order_is_decided_in_this_method": false, "net_moment_μB_per_formula_unit": 2.0, "magnetisation_T": 0.032, "site_moments_μB": {"N": 0.04, "Ni": 1.65, "O1": 0.04, "O2": 0.04}}, "structure": {"cell": {"a": 7.965, "b": 9.947, "c": 10.823, "alpha": 113.84, "beta": 96.99, "gamma": 106.4}, "sites": [["N", "2i", 0.2447, 0.061, 0.9384], ["H", "2i", 0.0246, 0.5748, 0.8999], ["H", "2i", 0.0562, 0.1143, 0.7186], ["H", "2i", 0.0869, 0.927, 0.5187], ["H", "2i", 0.1092, 0.3639, 0.926], ["H", "2i", 0.1779, 0.7225, 0.5445], ["H", "2i", 0.2107, 0.8296, 0.8146], ["H", "2i", 0.3043, 0.2971, 0.06], ["H", "2i", 0.2769, 0.8274, 0.1241], ["H", "2i", 0.3399, 0.0453, 0.3991], ["H", "2i", 0.4082, 0.5905, 0.7286], ["H", "2i", 0.3847, 0.6183, 0.9724], ["H", "2i", 0.459, 0.5657, 0.1862], ["H", "2i", 0.508, 0.1635, 0.6497], ["H", "2i", 0.5108, 0.8925, 0.7636], ["Ni", "1a", 0, 0, 0], ["C", "2i", 0.0189, 0.2055, 0.7057], ["C", "2i", 0.0001, 0.5356, 0.1907], ["C", "2i", 0.0487, 0.3466, 0.8227], ["C", "2i", 0.0619, 0.8174, 0.4263], ["C", "2i", 0.0836, 0.5583, 0.3237], ["C", "2i", 0.1164, 0.2899, 0.2382], ["C", "2i", 0.1136, 0.702, 0.4412], ["C", "2i", 0.142, 0.4403, 0.3416], ["C", "2i", 0.1833, 0.1887, 0.2798], ["C", "2i", 0.2829, 0.2511, 0.4227], ["C", "2i", 0.3039, 0.4047, 0.5176], ["C", "2i", 0.3021, 0.9507, 0.8561], ["C", "2i", 0.3567, 0.2121, 0.9953], ["C", "2i", 0.3583, 0.1646, 0.4725], ["C", "2i", 0.3964, 0.4718, 0.6586], ["C", "2i", 0.412, 0.8572, 0.1087], ["C", "2i", 0.4501, 0.2302, 0.6115], ["C", "2i", 0.4704, 0.9865, 0.8292], ["C", "2i", 0.4686, 0.3841, 0.7045], ["C", "2i", 0.4715, 0.7422, 0.0247], ["O", "2i", 0.0339, 0.2321, 0.1065], ["O", "2i", 0.1531, 0.0495, 0.1887], ["O", "2i", 0.2345, 0.4935, 0.4773]], "relaxed_in": "r²SCAN+rVV10", "starting_structure": "a measured one from the Crystallography Open Database"}, "ground_state": {"method": "r²SCAN+rVV10", "program": "dft", "energy_above_hull_meV_per_atom": 211}, "notes_on_the_results": {"notes": ["Its volume ends 7% smaller than in the measured structure from which it began. The calculation leaves out thermal and zero-point expansion.", "The magnetic order is undecided, since the lowest states are too close to rank with confidence. One of them has opposed spins and no net moment, and the values are for another. The spins lie 8.0 Å or more apart and hardly couple, so they would be paramagnetic at all but the lowest temperatures.", "This is the lowest state found from nine collinear starts. With the full k-points, and relaxed only where that promised a gain, the best other state, in which the share of Ni–Ni pairs that are opposed is all at 7.97 Å, none at 9.95 Å and all at 10.82 Å, lies within 0.1 meV per Ni of it.", "Removing the spin costs 1.9 eV with no atom moved, so that wasn't relaxed."]}}